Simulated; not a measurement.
{"formula": "ZrFeSi", "space_group": "P4/nmm", "property": "Bader charges", "method": {"name": "r²SCAN, with Bader's analysis of the density", "program": "our DFT code", "known_error": "In our tests on over 100 crystals, our DFT code's and VASP's mean charges of an element differed by 0.01 e in the median, and by about 0.3 e at most, in perchlorates, where our DFT code's match a calculation with all the electrons."}, "notes": ["A Bader charge is not an oxidation state: in a salt it's usually smaller, and in an alloy it also counts how the atoms share the space.", "Our own script averages the atoms' charges, and gives any maximum of the density on a bond between two like atoms of a non-metal or metalloid to those atoms.", "Electrons between the atoms, as in an electride, count as an atom's unless the density has a maximum there.", "The remaining notes are on the crystal's structure and ground state.", "r²SCAN puts the magnetic metals Cr, Fe and Co too low in energy beside many of their compounds, so one that has been made can seem unstable, most of all where that element is among its competing phases.", "r²SCAN can give a metal moments that are too large, or that the real one lacks, and can choose the wrong order."], "caution": "The crystal's structure or ground state is in some doubt; see the notes after the results.", "values": {"mean_charges_e": {"Zr": 1.39, "Fe": -0.01, "Si": -1.39}, "mean_basin_volumes_Å3": {"Zr": 14.9, "Fe": 12.5, "Si": 19.5}}, "structure": {"origin_choice": 2, "cell": {"a": 3.706, "c": 6.827}, "sites": [["Zr", "2c", 0.25, 0.25, 0.3485], ["Fe", "2a", 0.75, 0.25, 0], ["Si", "2c", 0.25, 0.25, 0.7639]], "relaxed_in": "r²SCAN", "starting_structure": "a calculated one from the Alexandria database"}, "ground_state": {"method": "r²SCAN", "program": "our DFT code", "energy_above_hull_meV_per_atom": 5, "magnetic_order": "ferromagnetic"}, "notes_on_the_results": {"notes": ["The remaining notes are on the crystal's structure and ground state.", "The crystal lies 5 meV per atom above another structure of this formula, one from the Materials Project in space group Pnma."]}, "run_times": {"this_property": ["Our DFT code, r²SCAN single point with Bader charges (6 atoms, 968 k-points, spin-polarised): 49 s on 4 vCPUs (Intel Xeon)."]}}